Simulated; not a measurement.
{"formula": "HgGa2Se4", "space_group": "I-4", "property": "relaxed structure and ground state", "method": {"name": "LDA", "program": "dft", "in_general": "The crystal is relaxed with density functional theory in a plane-wave PAW code, using LDA, the local density approximation, with spin. DFT starts from a learned potential's guess (PET-MAD or PET-OMat) where that lies near the starting structure, and from the starting structure too where the guess goes far. A few collinear magnetic orders are tried wherever a moment survives, and the relaxation keeps the starting symmetry unless such an order lowers it. All this is at 0 K, for perfectly ordered crystals, without zero-point energy, spin–orbit coupling, a Hubbard U or long-range dispersion forces.", "caveats": ["Its PAW files were made for PBE, and in tests two programs' LDA formation energies typically differed by 0.01 eV per atom, and by 0.02 in oxides."]}, "values": {"volume_Å3_per_atom": 24.33, "density_g_per_cm3": 6.39, "formation_energy_eV_per_atom": -0.478, "band_gap_eV": 0.89, "least_direct_gap_eV": 0.89, "magnetic_order": "none"}, "structure": {"cell": {"a": 5.639, "c": 10.712}, "sites": [["Hg", "2a", 0, 0, 0], ["Ga", "2b", 0, 0, 0.5], ["Ga", "2c", 0, 0.5, 0.25], ["Se", "8g", 0.2186, 0.247, 0.6416]], "relaxed_in": "LDA", "starting_structure": "a calculated one from the Materials Project", "before_relaxation": {"space_group": "I-4", "cell": {"a": 5.803, "c": 10.873}, "sites": [["Hg", "2a", 0, 0, 0], ["Ga", "2b", 0, 0, 0.5], ["Ga", "2c", 0, 0.5, 0.25], ["Se", "8g", 0.225, 0.237, 0.6388]]}}, "notes_on_the_results": {"notes": ["Relaxed HgGa₂Se₄: space group I-4, 7 atoms in the primitive cell, 24.33 Å³ per atom, 6.39 g/cm³", "Neighbours: Hg has 4 Se at 2.62 Å [HgSe₄ tetrahedron]. Ga1 has 4 Se at 2.40 Å [GaSe₄ tetrahedron, angles 102 to 114°]. Ga2 has 4 Se at 2.41 Å [GaSe₄ tetrahedron, angles 103 to 122°]. Se has 2 Ga at 2.40 and 2.41 Å and 1 Hg at 2.62 Å. The shortest Hg–Ga distance is 3.89 Å and Ga–Ga 3.89 Å.", "Formation energy: −0.478 eV per atom, from solid Hg (space group R-3m), α-Ga (space group Cmce) and trigonal Se (space group P3_121).", "Magnetism: no moments survive from a start with parallel spins.", "Band gap (LDA): 0.89 eV, direct, at Γ."]}, "run_times": {"this_calculation": ["LDA single point, 3 runs (7 atoms): from 10 s (4×4×4 k-mesh, spin-polarised) to 13 s (256 k-points) on 4 vCPUs (Intel Xeon), summing to 35 s.", "LDA relaxation (7 atoms, 5×5×5 k-mesh, 6 steps): 14 s on 4 vCPUs (Intel Xeon).", "LDA single point with band energies, 2 runs (7 atoms, 128 k-points): 7 s (bands at 3 k-points) and 19 s (bands at 126 k-points) on 4 vCPUs (Intel Xeon).", "Together these used 5.0 vCPU-minutes."]}}